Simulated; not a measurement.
{"series": "Fluorite oxides with 1 La on cation sites and 1 H on anion sites, in a cell of 32 formula units, stress-free", "what_changes": "the host", "about": "These values are gathered from the members' own records, and the series may have further members that aren't given here. A pair of members is compared in the methods that have both. The methods disagree on it if two put it in opposite orders, each by more than any stated margin, and it's otherwise too close to tell if one is within that margin. Signs are counted likewise. A percentage is null where the mean size is within the margin. Agreement between methods doesn't show that they're right.", "quantities": [{"quantity": "the monoclinic (P2₁/c) phase's energy over the polar phase's, in meV per formula unit", "methods_and_checks": ["DFT, from structures that the learned potential PET-MAD proposed. Each semilocal functional has its own relaxations, and any other method is a single point on those of r²SCAN+rVV10. The nearest checks against measurements follow, for r²SCAN+rVV10. The tetragonal phase's energy over the monoclinic's at 0 K, against the heats of that change in hot HfO2 and ZrO2: 28% too high on 2 values (mark 30%); the change is 98% off. This missed our marks. Whether the dopants with which one lab found a high remanent polarisation (Y, La, Sr, Ba, Nd, Sm and Er) favour polar over monoclinic HfO2, at 6.25%, more than those with a low one (Al, Ga, In, Mg, Co and Ni): 42 of 42 pairs go the right way. This met our marks. The order within either group wasn't tested. Which way HfO2's phases move with more Y, Sr, Ba, Mg or Ce, against experiment: 5 of 6 go the right way. This met our marks. The wrong one is Mg's."], "members": [{"member": "Hf0.5Zr0.5O2", "r²SCAN+rVV10": -24.9, "r²SCAN": -41.3, "PBEsol": -41.8, "LDA": -29.3, "HSE06": -51.2}, {"member": "HfO2", "r²SCAN+rVV10": -29.8, "r²SCAN": -46.8, "PBEsol": -46.0, "LDA": -34.3, "HSE06": -55.0}, {"member": "ZrO2", "r²SCAN+rVV10": -21.2, "r²SCAN": -36.9, "PBEsol": -38.9, "LDA": -25.6, "HSE06": -48.3}], "agreement": {"margin": 2.0, "all methods": {"on_each_member's_sign": {"agree": 3, "disagree": 0}, "on_each_pair's_order": {"agree": 3, "disagree": 0}}, "r²SCAN against r²SCAN+rVV10": {"on_each_member's_sign": {"agree": 3, "disagree": 0}, "on_each_pair's_order": {"agree": 3, "disagree": 0}, "mean_difference": -16.4, "mean_absolute_difference_as_percent_of_the_mean_size": 64.7, "mean_absolute_difference_in_changes_between_members_as_percent_of_their_mean_size": 15.1}, "PBEsol against r²SCAN+rVV10": {"on_each_member's_sign": {"agree": 3, "disagree": 0}, "on_each_pair's_order": {"agree": 3, "disagree": 0}, "mean_difference": -16.9, "mean_absolute_difference_as_percent_of_the_mean_size": 66.9, "mean_absolute_difference_in_changes_between_members_as_percent_of_their_mean_size": 17.4}, "LDA against r²SCAN+rVV10": {"on_each_member's_sign": {"agree": 3, "disagree": 0}, "on_each_pair's_order": {"agree": 3, "disagree": 0}, "mean_difference": -4.43, "mean_absolute_difference_as_percent_of_the_mean_size": 17.5, "mean_absolute_difference_in_changes_between_members_as_percent_of_their_mean_size": 1.2}, "HSE06 against r²SCAN+rVV10": {"on_each_member's_sign": {"agree": 3, "disagree": 0}, "on_each_pair's_order": {"agree": 3, "disagree": 0}, "mean_difference": -26.2, "mean_absolute_difference_as_percent_of_the_mean_size": 103.6, "mean_absolute_difference_in_changes_between_members_as_percent_of_their_mean_size": 22.1}}}, {"quantity": "the tetragonal (P4₂/nmc) phase's energy over the polar phase's, in meV per formula unit", "methods_and_checks": ["DFT, from structures that the learned potential PET-MAD proposed. Each semilocal functional has its own relaxations, and any other method is a single point on those of r²SCAN+rVV10. The nearest checks against measurements follow, for r²SCAN+rVV10. The tetragonal phase's energy over the monoclinic's at 0 K, against the heats of that change in hot HfO2 and ZrO2: 28% too high on 2 values (mark 30%); the change is 98% off. This missed our marks. Whether the dopants with which one lab found a high remanent polarisation (Y, La, Sr, Ba, Nd, Sm and Er) favour polar over monoclinic HfO2, at 6.25%, more than those with a low one (Al, Ga, In, Mg, Co and Ni): 42 of 42 pairs go the right way. This met our marks. The order within either group wasn't tested. Which way HfO2's phases move with more Y, Sr, Ba, Mg or Ce, against experiment: 5 of 6 go the right way. This met our marks. The wrong one is Mg's."], "members": [{"member": "Hf0.5Zr0.5O2", "r²SCAN+rVV10": 54.8, "r²SCAN": 56.3, "PBEsol": 50.7, "LDA": 41.1, "HSE06": 54.4}, {"member": "HfO2", "r²SCAN+rVV10": 83.2, "r²SCAN": 82.0, "PBEsol": 75.3, "LDA": 69.7, "HSE06": 77.3}, {"member": "ZrO2", "r²SCAN+rVV10": 31.5, "r²SCAN": 34.6, "PBEsol": 29.3, "LDA": 14.7, "HSE06": 35.6}], "agreement": {"margin": 2.0, "all methods": {"on_each_member's_sign": {"agree": 3, "disagree": 0}, "on_each_pair's_order": {"agree": 3, "disagree": 0}}, "r²SCAN against r²SCAN+rVV10": {"on_each_member's_sign": {"agree": 3, "disagree": 0}, "on_each_pair's_order": {"agree": 3, "disagree": 0}, "mean_difference": 1.13, "mean_absolute_difference_as_percent_of_the_mean_size": 3.4, "mean_absolute_difference_in_changes_between_members_as_percent_of_their_mean_size": 8.3}, "PBEsol against r²SCAN+rVV10": {"on_each_member's_sign": {"agree": 3, "disagree": 0}, "on_each_pair's_order": {"agree": 3, "disagree": 0}, "mean_difference": -4.73, "mean_absolute_difference_as_percent_of_the_mean_size": 8.4, "mean_absolute_difference_in_changes_between_members_as_percent_of_their_mean_size": 11.0}, "LDA against r²SCAN+rVV10": {"on_each_member's_sign": {"agree": 3, "disagree": 0}, "on_each_pair's_order": {"agree": 3, "disagree": 0}, "mean_difference": -14.7, "mean_absolute_difference_as_percent_of_the_mean_size": 26.0, "mean_absolute_difference_in_changes_between_members_as_percent_of_their_mean_size": 6.4}, "HSE06 against r²SCAN+rVV10": {"on_each_member's_sign": {"agree": 3, "disagree": 0}, "on_each_pair's_order": {"agree": 3, "disagree": 0}, "mean_difference": -0.733, "mean_absolute_difference_as_percent_of_the_mean_size": 6.1, "mean_absolute_difference_in_changes_between_members_as_percent_of_their_mean_size": 19.3}}}, {"quantity": "the polar phase's gap, in eV", "methods_and_checks": ["DFT, from structures that the learned potential PET-MAD proposed. Each semilocal functional has its own relaxations, and any other method is a single point on those of r²SCAN+rVV10. The gap counts a defect's level. The nearest checks against measurements follow. The HSE06 gap, against a film of Hf0.5Zr0.5O2: 6% too high on 1 value (mark 10%). This met our marks."], "members": [{"member": "Hf0.5Zr0.5O2", "r²SCAN+rVV10": 4.5, "r²SCAN": 4.51, "PBEsol": 3.96, "LDA": 3.96, "HSE06": 5.63}, {"member": "HfO2", "r²SCAN+rVV10": 4.72, "r²SCAN": 4.75, "PBEsol": 4.17, "LDA": 4.15, "HSE06": 5.87}, {"member": "ZrO2", "r²SCAN+rVV10": 4.31, "r²SCAN": 4.33, "PBEsol": 3.8, "LDA": 3.81, "HSE06": 5.42}], "agreement": {"margin": 0.03, "all methods": {"on_each_member's_sign": {"agree": 3, "disagree": 0}, "on_each_pair's_order": {"agree": 3, "disagree": 0}}, "r²SCAN against r²SCAN+rVV10": {"on_each_member's_sign": {"agree": 3, "disagree": 0}, "on_each_pair's_order": {"agree": 3, "disagree": 0}, "mean_difference": 0.02, "mean_absolute_difference_as_percent_of_the_mean_size": 0.4, "mean_absolute_difference_in_changes_between_members_as_percent_of_their_mean_size": 4.9}, "PBEsol against r²SCAN+rVV10": {"on_each_member's_sign": {"agree": 3, "disagree": 0}, "on_each_pair's_order": {"agree": 3, "disagree": 0}, "mean_difference": -0.533, "mean_absolute_difference_as_percent_of_the_mean_size": 11.8, "mean_absolute_difference_in_changes_between_members_as_percent_of_their_mean_size": 9.8}, "LDA against r²SCAN+rVV10": {"on_each_member's_sign": {"agree": 3, "disagree": 0}, "on_each_pair's_order": {"agree": 3, "disagree": 0}, "mean_difference": -0.537, "mean_absolute_difference_as_percent_of_the_mean_size": 11.9, "mean_absolute_difference_in_changes_between_members_as_percent_of_their_mean_size": 17.1}, "HSE06 against r²SCAN+rVV10": {"on_each_member's_sign": {"agree": 3, "disagree": 0}, "on_each_pair's_order": {"agree": 3, "disagree": 0}, "mean_difference": 1.13, "mean_absolute_difference_as_percent_of_the_mean_size": 25.1, "mean_absolute_difference_in_changes_between_members_as_percent_of_their_mean_size": 9.8}}}, {"quantity": "the barrier to uniform reversal by the tetragonal structure, in meV per formula unit", "methods_and_checks": ["DFT, from structures that the learned potential PET-MAD proposed. Each semilocal functional has its own relaxations, and any other method is a single point on those of r²SCAN+rVV10. A barrier is its top over the starting state, so it leaves out the larger climb from any lower structure on the way. Barriers have no measured values. The nearest checks against measurements follow, for r²SCAN+rVV10. The steepest slope of a uniform reversal's energy against its polarisation, on the route where it's least, against the coercive fields along c of (111) HfO2 films with Ce, Y or Zr: 7.7 times as large on 5 values (mark 50%). This missed our marks. Films switch by nuclei and moving walls."], "members": [{"member": "Hf0.5Zr0.5O2", "r²SCAN+rVV10": 62.9, "r²SCAN": 61.4, "PBEsol": 58.8, "LDA": 57.0, "HSE06": 59.7}, {"member": "HfO2", "r²SCAN+rVV10": 85.8, "r²SCAN": 85.0, "PBEsol": 78.7, "LDA": 77.4, "HSE06": 79.6}, {"member": "ZrO2", "r²SCAN+rVV10": 44.3, "r²SCAN": 42.6, "PBEsol": 42.5, "LDA": 40.4, "HSE06": 42.4}], "agreement": {"margin": 2.0, "all methods": {"on_each_member's_sign": {"agree": 3, "disagree": 0}, "on_each_pair's_order": {"agree": 3, "disagree": 0}}, "r²SCAN against r²SCAN+rVV10": {"on_each_member's_sign": {"agree": 3, "disagree": 0}, "on_each_pair's_order": {"agree": 3, "disagree": 0}, "mean_difference": -1.33, "mean_absolute_difference_as_percent_of_the_mean_size": 2.1, "mean_absolute_difference_in_changes_between_members_as_percent_of_their_mean_size": 2.2}, "PBEsol against r²SCAN+rVV10": {"on_each_member's_sign": {"agree": 3, "disagree": 0}, "on_each_pair's_order": {"agree": 3, "disagree": 0}, "mean_difference": -4.33, "mean_absolute_difference_as_percent_of_the_mean_size": 6.7, "mean_absolute_difference_in_changes_between_members_as_percent_of_their_mean_size": 12.8}, "LDA against r²SCAN+rVV10": {"on_each_member's_sign": {"agree": 3, "disagree": 0}, "on_each_pair's_order": {"agree": 3, "disagree": 0}, "mean_difference": -6.07, "mean_absolute_difference_as_percent_of_the_mean_size": 9.4, "mean_absolute_difference_in_changes_between_members_as_percent_of_their_mean_size": 10.8}, "HSE06 against r²SCAN+rVV10": {"on_each_member's_sign": {"agree": 3, "disagree": 0}, "on_each_pair's_order": {"agree": 3, "disagree": 0}, "mean_difference": -3.77, "mean_absolute_difference_as_percent_of_the_mean_size": 5.9, "mean_absolute_difference_in_changes_between_members_as_percent_of_their_mean_size": 10.4}}}, {"quantity": "the barrier to uniform reversal across the cation planes, in meV per formula unit", "methods_and_checks": ["DFT, from structures that the learned potential PET-MAD proposed. Each semilocal functional has its own relaxations, and any other method is a single point on those of r²SCAN+rVV10. A barrier is its top over the starting state, so it leaves out the larger climb from any lower structure on the way. Barriers have no measured values. The nearest checks against measurements follow, for r²SCAN+rVV10. The steepest slope of a uniform reversal's energy against its polarisation, on the route where it's least, against the coercive fields along c of (111) HfO2 films with Ce, Y or Zr: 7.7 times as large on 5 values (mark 50%). This missed our marks. Films switch by nuclei and moving walls."], "members": [{"member": "Hf0.5Zr0.5O2", "r²SCAN+rVV10": 144.8, "r²SCAN": 157.1, "PBEsol": 147.5, "LDA": 144.5, "HSE06": 175.9}, {"member": "HfO2", "r²SCAN+rVV10": 164.2, "r²SCAN": 177.0, "PBEsol": 166.3, "LDA": 163.5, "HSE06": 193.9}, {"member": "ZrO2", "r²SCAN+rVV10": 128.4, "r²SCAN": 140.6, "PBEsol": 133.4, "LDA": 130.8, "HSE06": 160.6}], "agreement": {"margin": 2.0, "all methods": {"on_each_member's_sign": {"agree": 3, "disagree": 0}, "on_each_pair's_order": {"agree": 3, "disagree": 0}}, "r²SCAN against r²SCAN+rVV10": {"on_each_member's_sign": {"agree": 3, "disagree": 0}, "on_each_pair's_order": {"agree": 3, "disagree": 0}, "mean_difference": 12.4, "mean_absolute_difference_as_percent_of_the_mean_size": 8.5, "mean_absolute_difference_in_changes_between_members_as_percent_of_their_mean_size": 1.7}, "PBEsol against r²SCAN+rVV10": {"on_each_member's_sign": {"agree": 3, "disagree": 0}, "on_each_pair's_order": {"agree": 3, "disagree": 0}, "mean_difference": 3.27, "mean_absolute_difference_as_percent_of_the_mean_size": 2.2, "mean_absolute_difference_in_changes_between_members_as_percent_of_their_mean_size": 8.1}, "LDA against r²SCAN+rVV10": {"on_each_member's_sign": {"agree": 3, "disagree": 0}, "on_each_pair's_order": {"agree": 3, "disagree": 0}, "mean_difference": 0.467, "mean_absolute_difference_as_percent_of_the_mean_size": 0.8, "mean_absolute_difference_in_changes_between_members_as_percent_of_their_mean_size": 8.7}, "HSE06 against r²SCAN+rVV10": {"on_each_member's_sign": {"agree": 3, "disagree": 0}, "on_each_pair's_order": {"agree": 3, "disagree": 0}, "mean_difference": 31.0, "mean_absolute_difference_as_percent_of_the_mean_size": 21.3, "mean_absolute_difference_in_changes_between_members_as_percent_of_their_mean_size": 7.0}}}, {"quantity": "the barrier on the lowest free path found, in meV per formula unit", "methods_and_checks": ["DFT, from structures that the learned potential PET-MAD proposed. Each semilocal functional has its own relaxations, and any other method is a single point on those of r²SCAN+rVV10. A barrier is its top over the starting state, so it leaves out the larger climb from any lower structure on the way. On a free path the rows of atoms needn't reverse in step, so its barrier depends on the cell's size. The main method is r²SCAN+rVV10. The other methods have only the saddle that is highest in the main one. Barriers have no measured values. The nearest checks against measurements follow, for r²SCAN+rVV10. The steepest slope of a uniform reversal's energy against its polarisation, on the route where it's least, against the coercive fields along c of (111) HfO2 films with Ce, Y or Zr: 7.7 times as large on 5 values (mark 50%). This missed our marks. Films switch by nuclei and moving walls."], "members": [{"member": "Hf0.5Zr0.5O2", "r²SCAN+rVV10": 57.3, "r²SCAN": 61.6, "PBEsol": 56.6, "LDA": 56.3}, {"member": "HfO2", "r²SCAN+rVV10": 60.4, "r²SCAN": 64.5, "PBEsol": 59.1, "LDA": 59.0}, {"member": "ZrO2", "note": "Its rows are in step at its top.", "r²SCAN+rVV10": 42.4, "r²SCAN": 41.1, "PBEsol": 40.4, "LDA": 37.2, "HSE06": 40.5}]}, {"quantity": "the polarisation that reverses by the tetragonal structure, in μC/cm²", "methods_and_checks": ["DFT, from structures that the learned potential PET-MAD proposed. Each semilocal functional has its own relaxations, and any other method is a single point on those of r²SCAN+rVV10. The nearest checks against measurements follow, for r²SCAN+rVV10. The polarisation by the tetragonal route, against spontaneous ones inferred from Y-doped HfO2 films: 12% off on 3 values (mark 20%). This met our marks. That polarisation, against √3 times the remanent one of (111) HfO2 films with Ce, Y or Zr: 2.1 times as large on 5 values (mark 20%); the changes are 46% off; 2 of 2 go the right way. This missed our marks. A remanent value counts only the part of a film that is polar and switches."], "members": [{"member": "Hf0.5Zr0.5O2", "r²SCAN+rVV10": 51.3, "r²SCAN": 49.3, "PBEsol": 51.7, "LDA": 53.7}, {"member": "HfO2", "r²SCAN+rVV10": 51.5, "r²SCAN": 49.6, "PBEsol": 51.8, "LDA": 54.1}, {"member": "ZrO2", "r²SCAN+rVV10": 50.9, "r²SCAN": 48.8, "PBEsol": 51.5, "LDA": 53.4}], "agreement": {"margin": 0.3, "all methods": {"on_each_member's_sign": {"agree": 3, "disagree": 0}, "on_each_pair's_order": {"agree": 0, "disagree": 0, "too_close_to_tell": 3}}, "r²SCAN against r²SCAN+rVV10": {"on_each_member's_sign": {"agree": 3, "disagree": 0}, "on_each_pair's_order": {"agree": 2, "disagree": 0, "too_close_to_tell": 1}, "mean_difference": -2.0, "mean_absolute_difference_as_percent_of_the_mean_size": 3.9, "mean_absolute_difference_in_changes_between_members_as_percent_of_their_mean_size": 33.3}, "PBEsol against r²SCAN+rVV10": {"on_each_member's_sign": {"agree": 3, "disagree": 0}, "on_each_pair's_order": {"agree": 0, "disagree": 0, "too_close_to_tell": 3}, "mean_difference": 0.433, "mean_absolute_difference_as_percent_of_the_mean_size": 0.8, "mean_absolute_difference_in_changes_between_members_as_percent_of_their_mean_size": 50.0}, "LDA against r²SCAN+rVV10": {"on_each_member's_sign": {"agree": 3, "disagree": 0}, "on_each_pair's_order": {"agree": 1, "disagree": 0, "too_close_to_tell": 2}, "mean_difference": 2.5, "mean_absolute_difference_as_percent_of_the_mean_size": 4.9, "mean_absolute_difference_in_changes_between_members_as_percent_of_their_mean_size": 33.3}}}, {"quantity": "the polarisation that reverses across the cation planes, in μC/cm²", "methods_and_checks": ["DFT, from structures that the learned potential PET-MAD proposed. Each semilocal functional has its own relaxations, and any other method is a single point on those of r²SCAN+rVV10. The nearest checks against measurements follow, for r²SCAN+rVV10. The polarisation by the tetragonal route, against spontaneous ones inferred from Y-doped HfO2 films: 12% off on 3 values (mark 20%). This met our marks. That polarisation, against √3 times the remanent one of (111) HfO2 films with Ce, Y or Zr: 2.1 times as large on 5 values (mark 20%); the changes are 46% off; 2 of 2 go the right way. This missed our marks. A remanent value counts only the part of a film that is polar and switches."], "members": [{"member": "Hf0.5Zr0.5O2", "r²SCAN+rVV10": 66.5, "PBEsol": 66.5, "LDA": 66.3}, {"member": "HfO2", "r²SCAN+rVV10": 67.3, "r²SCAN": 68.6, "PBEsol": 67.2, "LDA": 66.9}, {"member": "ZrO2", "r²SCAN+rVV10": 65.8, "r²SCAN": 67.4, "PBEsol": 65.9, "LDA": 65.8}]}]}